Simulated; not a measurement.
{"property": "core-level binding energies and their shifts (XPS)", "surface": "bare Rh(111)", "species": "NH (imidogen), adsorbed whole. Its N is bonded to 3 Rh of the surface, in a hollow with no atom of the next layer beneath it.", "structure_from": "r²SCAN+rVV10 in our DFT code relaxed it, after a search with a learned potential. It's the lowest structure found in which the adsorbate stays whole, and its reactions, which may lead lower, weren't searched for. In that functional it lies at -4.66 eV from the clean slab and the free adsorbate.", "series": ["Core levels after adsorption of NHx on bare Rh(111), changing the number of H", "Core levels after adsorption of NH on the close-packed faces of bare metals, changing the metal"], "slab": "The slab was cut from the bulk crystal, with 4 atomic layers. The lowest 2 are held at the bulk's places. Here its cell has 64 Rh, N and H in all, on 0.99 nm², which makes 1.01 of the added species per nm².", "definition": "A binding energy is the energy that takes one electron out of that atom's core shell, with the other electrons relaxed and the nuclei held, as in the main line of an X-ray photoelectron spectrum (XPS). It counts from the Fermi level. For a shift from a gas, the clean face's work function is added. A shift is this line less the other, so that a positive one is a higher binding energy. Its initial-state part is the change in the depth of the shell's Kohn–Sham level without a hole, and its final-state part is the rest, which is negative where the hole is better screened. Satellites, multiplets and vibrations are left out.", "method": "Plane-wave PAW DFT in VASP 6.6.1, in r²SCAN, RPBE and PBEsol, all on that one structure, with a cutoff of 450 eV, real-space projectors, Gaussian smearing of 0.15 eV, a Γ-centred 3×3 mesh, and the Coulomb kernel cut off across the vacuum. The PAW files are Rh, N_GW and H. Each energy is the difference of two self-consistent total energies, with and without the hole (ΔSCF). The hole is spherical and has no spin, and the rest of the core is frozen. The runs have no spin. The electron goes to the Fermi level. Our own classical correction, for a charge and its mirror image with the calculated dipole, takes out the repulsion of the hole's periodic images. Charges are Bader's, from critic2, and count the hole's own. They're only a rough guide to a shift, since a hole makes its atom's basin swell, and the border between two atoms of one element moves easily. So a species' gain of Bader electrons overstates what the hole draws from the slab, most of all where its atom is bonded to the surface. A bond here is a distance within about 0.4 Å of the sum of two covalent radii.", "scale": "The calculation gives only differences, so each functional is made to match one measured line of each element, which no shift depends on: N 1s at 405.52 eV in NH3 gas (as given by Jana and Herbert, 2023); Rh 3d5/2 at 307.2 eV from the Fermi level in rhodium (as given by the X-Ray Data Booklet).", "known_errors": "Our lab check was on faces of metals, clean and with atoms or small molecules. r²SCAN missed 19 measured shifts of the substrate's own top atoms by 0.07 eV on average, or 20% of their mean size (RPBE by 0.06 eV and PBEsol by 0.06 eV), and by 0.1 at most, and had the right sign in 15 of the 15 of 0.2 eV or more. It missed 34 binding energies by 0.20 eV on average, or 0.05% (RPBE by 0.26 eV and PBEsol by 0.27 eV), and by 0.7 at most. In a change of those from one species or surface to another it missed by 0.29 eV, or 23% of the changes' mean size. That met our own marks. On the molecules by which we chose the PAW files, r²SCAN's shifts differed on average from those of all-electron PySCF, whose whole core relaxes, by 0.04 eV for N (1%; 8 molecules; 0.02 eV in the final-state part alone). No all-electron calculation has tested the frozen core of Rh. In tests on Al, Cu or Ru, a line moved by 0.02 eV on average and 0.07 at most with the holes twice as far apart, at the same coverage (6 holes, in PBEsol); by 0.01 eV on average and 0.02 at most with a finer k-mesh (6 holes, in PBEsol); by 0.04 eV on average and 0.14 at most with a cutoff of 600 eV and exact projectors (6 holes, in r²SCAN). At the top of a tall species the holes' distance moved one by 0.11 eV. No thicker slab of a metal was tested. No shift of a surface species from a free molecule was checked against measurements, and such a one also has the error of the face's vacuum level. The lines are for this coverage, and include the field of the species in the other cells. In three PBEsol tests outside metals, a quarter of the coverage moved a line by 0.14 to 0.37 eV, or 14 to 27% of the species' change to the vacuum level. A line also depends on its structure: bonds 0.02 Å shorter moved one molecule's Hf 4f by 0.22 eV.", "substrate": {"about": "Its own lines are of a hole in a supercell of 64 atoms of the bulk crystal, at the slab's calculated lattice. The scales' crystals have lattices of their own, so even a pure metal's line can differ a little from the one that sets its scale.", "binding_energy_eV": {"Rh 3d5/2": {"r²SCAN": 307.22, "RPBE": 307.22, "PBEsol": 307.22}}, "clean_face's_work_function_eV": {"r²SCAN": 5.14, "RPBE": 4.97, "PBEsol": 5.29}, "work_function_with_the_species_in_r²SCAN_eV": 4.84}, "lines": [{"line": "N 1s", "atom": "N1", "which_is": "N in NH, bonded to H, and to 3 Rh of the surface", "atoms_like_it_with_itself": 1, "bond_lengths_ang": {"H": [1.02], "surface Rh": [1.96, 1.97, 1.97]}, "height_over_the_clean_face's_outermost_heavy_atom_ang": 1.3, "binding_energy_eV": {"r²SCAN": 397.61, "RPBE": 397.72, "PBEsol": 397.88}, "shifts": [{"from": "free NH3's N bonded to 3 H", "eV": {"r²SCAN": -2.78, "RPBE": -2.83, "PBEsol": -2.35}, "initial-state_part_in_r²SCAN_eV": 2.79, "final-state_part_in_r²SCAN_eV": -5.57}], "in_r²SCAN": {"bader_charge_without_and_with_the_hole_e": [-0.96, -1.08], "species'_gain_of_bader_electrons_with_the_hole": 0.94, "correction_for_the_hole's_images_already_included_eV": 0.0}}, {"line": "Rh 3d5/2", "atom": "Rh2", "which_is": "surface Rh bonded to 9 Rh, and to N of the species", "atoms_like_it_with_itself": 3, "bond_lengths_ang": {"Rh": "2.64 to 2.75", "species N": [1.97]}, "height_over_the_clean_face's_outermost_heavy_atom_ang": 0.1, "binding_energy_eV": {"r²SCAN": 307.14, "RPBE": 307.12, "PBEsol": 307.11}, "shifts": [{"from": "the substrate's own line", "eV": {"r²SCAN": -0.08, "RPBE": -0.1, "PBEsol": -0.11}, "initial-state_part_in_r²SCAN_eV": -0.22, "final-state_part_in_r²SCAN_eV": 0.14}], "in_r²SCAN": {"bader_charge_without_and_with_the_hole_e": [0.15, 0.01], "correction_for_the_hole's_images_already_included_eV": 0.0}}], "agreement_of_the_functionals": {"shifts_whose_sign_they_agree_on": 1, "shifts_whose_sign_they_disagree_on": 0, "other_shifts_within_0.1_eV_of_zero_in_one_or_more": 1, "their_mean_span": "0.26 eV, or 18% of the shifts' mean size"}, "clean_face's_top_atoms'_binding_energies_in_r²SCAN_eV": ["Rh bonded to 9 Rh, 0.0 Å deep: 306.79", "Rh bonded to 12 Rh, 2.2 Å deep: 307.41"], "structure": {"about": "In Å, with z along the outward normal. The atoms with lines are numbered, and the rest of the species and the slab's nearest atoms follow.", "cell_ang": [[10.714, 0.0, 0.0], [-5.357, 9.279, 0.0], [0.0, 0.0, 19.0]], "atoms": ["N1 0.00 0.00 0.00", "Rh2 1.38 0.78 -1.17", "H 0.00 0.00 1.02", "Rh -1.37 0.79 -1.16", "Rh 0.02 -1.58 -1.17", "Rh 4.02 0.77 -1.28", "Rh 2.68 3.08 -1.28", "Rh 2.69 1.54 -3.42", "Rh 2.74 -1.58 -1.27", "Rh 1.35 -0.78 -3.43", "Rh 0.01 3.14 -1.27", "Rh 0.01 1.53 -3.43", "Rh -2.72 -1.58 -1.27"]}, "run_times": ["the ground state of a slab in VASP, in PBEsol and then RPBE and then r²SCAN (66 atoms): 1,138 s on 16 vCPUs (AMD EPYC).", "a core hole of a slab in VASP, in PBEsol and then RPBE and then r²SCAN, 2 runs (66 atoms): 1,657 to 2,410 s each on 16 vCPUs (Intel Xeon)."]}